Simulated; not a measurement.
{"series": "Ions by the loss of H from SiH₄₋ₙMeₙ, in the gas", "what_changes": "the number of H ligands that Me replaces, n", "about": "These values are gathered from the members' own records, and the series may have further members that aren't given here. A pair of members is compared in the methods that have both. The methods disagree on it if two put it in opposite orders, each by more than any stated margin, and it's otherwise too close to tell if one is within that margin. Signs are counted likewise. A percentage is null where the mean size is within the margin. Agreement between methods doesn't show that they're right.", "quantities": [{"quantity": "the threshold at 0 K of dissociative attachment, with the electron on what is lost, in eV", "methods_and_checks": ["A threshold is the least energy that an electron has to bring for the parts at rest, with no barrier or resonance calculated, and a negative one means that the step gives out energy. Single points in PySCF, in a triple-zeta basis with diffuse functions (quadruple zeta for CCSD(T)), on ωB97X-D3(BJ) structures, with a shared spin–orbit shift and, unless the value is vertical, zero-point energy. A member may never have been made. Each ion has the lowest form that any start reached. Other isomers weren't searched for, and may lie lower. Thresholds of attachment aren't checked against measurements."], "members": [{"member": "e⁻ + SiH4 → SiH3 + H⁻", "ωB97M-V": 3.16, "PBE0-D3(BJ)": 3.12, "r²SCAN-D4": 3.03, "B2GP-PLYP-D3(BJ)": 3.31, "CCSD(T)": 3.17}, {"member": "e⁻ + SiH3Me → SiH2Me + H⁻", "ωB97M-V": 3.2, "PBE0-D3(BJ)": 3.15, "r²SCAN-D4": 3.06, "B2GP-PLYP-D3(BJ)": 3.34, "CCSD(T)": 3.21}, {"member": "e⁻ + SiH2Me2 → SiHMe2 + H⁻", "ωB97M-V": 3.25, "PBE0-D3(BJ)": 3.18, "r²SCAN-D4": 3.1, "B2GP-PLYP-D3(BJ)": 3.38, "CCSD(T)": 3.26}, {"member": "e⁻ + SiHMe3 → SiMe3 + H⁻", "ωB97M-V": 3.29, "PBE0-D3(BJ)": 3.21, "r²SCAN-D4": 3.13, "B2GP-PLYP-D3(BJ)": 3.41, "CCSD(T)": 3.29}], "agreement": {"margin": 0.05, "all methods": {"on_each_member's_sign": {"agree": 4, "disagree": 0}, "on_each_pair's_order": {"agree": 3, "disagree": 0, "too_close_to_tell": 3}}, "PBE0-D3(BJ) against ωB97M-V": {"on_each_member's_sign": {"agree": 4, "disagree": 0}, "on_each_pair's_order": {"agree": 3, "disagree": 0, "too_close_to_tell": 3}, "mean_difference": -0.06, "mean_absolute_difference_as_percent_of_the_mean_size": 1.9, "mean_absolute_difference_in_changes_between_members_as_percent_of_their_mean_size": 31.8}, "r²SCAN-D4 against ωB97M-V": {"on_each_member's_sign": {"agree": 4, "disagree": 0}, "on_each_pair's_order": {"agree": 3, "disagree": 0, "too_close_to_tell": 3}, "mean_difference": -0.145, "mean_absolute_difference_as_percent_of_the_mean_size": 4.5, "mean_absolute_difference_in_changes_between_members_as_percent_of_their_mean_size": 22.7}, "B2GP-PLYP-D3(BJ) against ωB97M-V": {"on_each_member's_sign": {"agree": 4, "disagree": 0}, "on_each_pair's_order": {"agree": 3, "disagree": 0, "too_close_to_tell": 3}, "mean_difference": 0.135, "mean_absolute_difference_as_percent_of_the_mean_size": 4.2, "mean_absolute_difference_in_changes_between_members_as_percent_of_their_mean_size": 22.7}, "CCSD(T) against ωB97M-V": {"on_each_member's_sign": {"agree": 4, "disagree": 0}, "on_each_pair's_order": {"agree": 3, "disagree": 0, "too_close_to_tell": 3}, "mean_difference": 0.0075, "mean_absolute_difference_as_percent_of_the_mean_size": 0.2, "mean_absolute_difference_in_changes_between_members_as_percent_of_their_mean_size": 6.8}}}, {"quantity": "the threshold at 0 K of dissociative ionisation, in eV", "methods_and_checks": ["A threshold is the least energy that an electron has to bring for the parts at rest, with no barrier or resonance calculated, and a negative one means that the step gives out energy. Single points in PySCF, in a triple-zeta basis with diffuse functions (quadruple zeta for CCSD(T)), on ωB97X-D3(BJ) structures, with a shared spin–orbit shift and, unless the value is vertical, zero-point energy. A member may never have been made. Each ion has the lowest form that any start reached. Other isomers weren't searched for, and may lie lower. The check that follows covers only the members that are marked as within it. On 16 measured thresholds of dissociative ionisation (of halomethanes, three hydrides and three carbonyls), ωB97M-V is off by a mean of 0.25 eV (2.1%), which passes the limit of 3% that was set beforehand, as do its trends."], "members": [{"member": "e⁻ + SiH4 → SiH3⁺ + H + 2 e⁻", "ωB97M-V": 11.89, "PBE0-D3(BJ)": 11.93, "r²SCAN-D4": 12.05, "B2GP-PLYP-D3(BJ)": 11.83, "CCSD(T)": 11.99}, {"member": "e⁻ + SiH3Me → SiH2Me⁺ + H + 2 e⁻", "ωB97M-V": 11.17, "PBE0-D3(BJ)": 11.16, "r²SCAN-D4": 11.25, "B2GP-PLYP-D3(BJ)": 11.13, "CCSD(T)": 11.29}, {"member": "e⁻ + SiH2Me2 → SiHMe2⁺ + H + 2 e⁻", "ωB97M-V": 10.57, "PBE0-D3(BJ)": 10.53, "r²SCAN-D4": 10.61, "B2GP-PLYP-D3(BJ)": 10.55, "CCSD(T)": 10.73}, {"member": "e⁻ + SiHMe3 → SiMe3⁺ + H + 2 e⁻", "ωB97M-V": 10.1, "PBE0-D3(BJ)": 10.03, "r²SCAN-D4": 10.1, "B2GP-PLYP-D3(BJ)": 10.08, "CCSD(T)": 10.27}], "agreement": {"margin": 0.05, "all methods": {"on_each_member's_sign": {"agree": 4, "disagree": 0}, "on_each_pair's_order": {"agree": 6, "disagree": 0}}, "PBE0-D3(BJ) against ωB97M-V": {"on_each_member's_sign": {"agree": 4, "disagree": 0}, "on_each_pair's_order": {"agree": 6, "disagree": 0}, "mean_difference": -0.02, "mean_absolute_difference_as_percent_of_the_mean_size": 0.4, "mean_absolute_difference_in_changes_between_members_as_percent_of_their_mean_size": 6.0}, "r²SCAN-D4 against ωB97M-V": {"on_each_member's_sign": {"agree": 4, "disagree": 0}, "on_each_pair's_order": {"agree": 6, "disagree": 0}, "mean_difference": 0.07, "mean_absolute_difference_as_percent_of_the_mean_size": 0.6, "mean_absolute_difference_in_changes_between_members_as_percent_of_their_mean_size": 8.7}, "B2GP-PLYP-D3(BJ) against ωB97M-V": {"on_each_member's_sign": {"agree": 4, "disagree": 0}, "on_each_pair's_order": {"agree": 6, "disagree": 0}, "mean_difference": -0.035, "mean_absolute_difference_as_percent_of_the_mean_size": 0.3, "mean_absolute_difference_in_changes_between_members_as_percent_of_their_mean_size": 2.3}, "CCSD(T) against ωB97M-V": {"on_each_member's_sign": {"agree": 4, "disagree": 0}, "on_each_pair's_order": {"agree": 6, "disagree": 0}, "mean_difference": 0.137, "mean_absolute_difference_as_percent_of_the_mean_size": 1.3, "mean_absolute_difference_in_changes_between_members_as_percent_of_their_mean_size": 4.2}}}, {"quantity": "the threshold at 0 K of dissociative attachment, with the electron on what remains, in eV", "methods_and_checks": ["A threshold is the least energy that an electron has to bring for the parts at rest, with no barrier or resonance calculated, and a negative one means that the step gives out energy. Single points in PySCF, in a triple-zeta basis with diffuse functions (quadruple zeta for CCSD(T)), on ωB97X-D3(BJ) structures, with a shared spin–orbit shift and, unless the value is vertical, zero-point energy. A member may never have been made. Each ion has the lowest form that any start reached. Other isomers weren't searched for, and may lie lower. Thresholds of attachment aren't checked against measurements."], "members": [{"member": "e⁻ + SiH4 → SiH3⁻ + H", "ωB97M-V": 2.47, "PBE0-D3(BJ)": 2.39, "r²SCAN-D4": 2.44, "B2GP-PLYP-D3(BJ)": 2.57, "CCSD(T)": 2.52}, {"member": "e⁻ + SiH3Me → SiH2Me⁻ + H", "ωB97M-V": 2.79, "PBE0-D3(BJ)": 2.72, "r²SCAN-D4": 2.77, "B2GP-PLYP-D3(BJ)": 2.86, "CCSD(T)": 2.81}, {"member": "e⁻ + SiH2Me2 → SiHMe2⁻ + H", "ωB97M-V": 3.01, "PBE0-D3(BJ)": 2.95, "r²SCAN-D4": 3.0, "B2GP-PLYP-D3(BJ)": 3.06, "CCSD(T)": 3.0}, {"member": "e⁻ + SiHMe3 → SiMe3⁻ + H", "ωB97M-V": 3.13, "PBE0-D3(BJ)": 3.08, "r²SCAN-D4": 3.12, "B2GP-PLYP-D3(BJ)": 3.14, "CCSD(T)": 3.09}], "agreement": {"margin": 0.05, "all methods": {"on_each_member's_sign": {"agree": 4, "disagree": 0}, "on_each_pair's_order": {"agree": 6, "disagree": 0}}, "PBE0-D3(BJ) against ωB97M-V": {"on_each_member's_sign": {"agree": 4, "disagree": 0}, "on_each_pair's_order": {"agree": 6, "disagree": 0}, "mean_difference": -0.065, "mean_absolute_difference_as_percent_of_the_mean_size": 2.3, "mean_absolute_difference_in_changes_between_members_as_percent_of_their_mean_size": 4.5}, "r²SCAN-D4 against ωB97M-V": {"on_each_member's_sign": {"agree": 4, "disagree": 0}, "on_each_pair's_order": {"agree": 6, "disagree": 0}, "mean_difference": -0.0175, "mean_absolute_difference_as_percent_of_the_mean_size": 0.6, "mean_absolute_difference_in_changes_between_members_as_percent_of_their_mean_size": 3.2}, "B2GP-PLYP-D3(BJ) against ωB97M-V": {"on_each_member's_sign": {"agree": 4, "disagree": 0}, "on_each_pair's_order": {"agree": 6, "disagree": 0}, "mean_difference": 0.0575, "mean_absolute_difference_as_percent_of_the_mean_size": 2.0, "mean_absolute_difference_in_changes_between_members_as_percent_of_their_mean_size": 13.2}, "CCSD(T) against ωB97M-V": {"on_each_member's_sign": {"agree": 4, "disagree": 0}, "on_each_pair's_order": {"agree": 6, "disagree": 0}, "mean_difference": 0.005, "mean_absolute_difference_as_percent_of_the_mean_size": 1.1, "mean_absolute_difference_in_changes_between_members_as_percent_of_their_mean_size": 13.6}}}]}